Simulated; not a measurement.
{"formula": "Ba2ZrO4", "space_group": "I4/mmm", "property": "point defect", "of": {"defect": "Cl on O's site", "site": ["O", "4e", 0, 0, 0.1572]}, "method": {"name": "r²SCAN supercell at one k-point, searched from several starting structures in PBEsol, relaxed in VASP, given its energies by single points in our DFT code, corrected for its size, and set against HSE06's band edges", "program": "VASP 6.6.1 for the supercells' structures, with our DFT code for their energies, our DFT code for the band edges and the permittivity, and pydefect 0.10.1 for the correction", "known_error": "Twenty donors' levels were 0.15 eV from measured ones on average, but the seven deeper than 0.1 eV were 0.4 off and the worst 1.4; formation energies were 0.5 eV off for Schottky and Frenkel pairs, nearly all in halides, and a like calculation of neutral oxygen vacancies was 0.8 eV off. All those tests but the oxygen vacancies' had VASP's energies for the supercells, and not our DFT code's. The cells weren't relaxed again in our DFT code, which would usually change the energies only slightly."}, "notes": ["The remaining notes are on the crystal's structure and ground state.", "The gap in r²SCAN is typically 20 to 30% too narrow, by our tests."], "caution": "Some of these results are doubtful; see the notes after them.", "values": {"host_band_gap_eV": 4.6, "stable_charges": [1, 0], "further_charges_may_be_stable": true, "transition_levels": [{"charges": "+1/0", "above_valence_band_eV": 4.6, "below_conduction_band_eV": 0.01, "kind": "shallow donor"}], "formation_energy_with_fermi_level_at_valence_band_top_eV": {"+1": -2.56, "0": 2.04}, "formation_energy_with_fermi_level_in_mid_gap_eV": -0.25, "growth_for_these_energies": {"favours_the_defect": "most", "chemical_potentials_from_elements_at_0_K_eV": {"Cl": -4.53, "O": -5.65}, "in_equilibrium_with": ["elemental Ba", "solid Ba₃Zr₂O₇ from the Materials Project", "solid Ba₄OCl₆ from the Materials Project"]}}, "structure": {"cell": {"a": 4.196, "c": 13.474}, "sites": [["Ba", "4e", 0, 0, 0.3527], ["Zr", "2a", 0, 0, 0], ["O", "4c", 0, 0.5, 0], ["O", "4e", 0, 0, 0.1572]], "relaxed_in": "r²SCAN", "starting_structure": "a calculated one from the Materials Project"}, "ground_state": {"method": "r²SCAN", "program": "our DFT code", "energy_above_hull_meV_per_atom": 0, "magnetic_order": "none"}, "notes_on_the_results": {"notes": ["Charges from +1 to −1 were calculated, in a supercell of 63 atoms whose images lie 11.2 Å apart. There, at one mean-value k-point, away from Γ, VASP relaxed eight defect structures with PBEsol, and then, with r²SCAN, the best at each charge that the defect held. A relaxation stops, often at its first step in the second functional, once it is predicted to gain under 4 meV more in the first or 8 meV in the second, and that gain is counted. One that runs out of steps may have up to 50 meV left. The size correction (after Kumagai and Oba) uses a static permittivity of 20 to 44 by axis. Of two sites it is on the one that is lowest at a charge of +1, by 2.30 eV in PBEsol. Its other charges were started only there, and on another site its levels may differ.", "Aligned by the mean electrostatic potential, HSE06's valence-band top lies 0.74 eV below r²SCAN's, and its conduction-band bottom 0.24 eV above r²SCAN's, whose gap is 3.63 eV with the supercell's settings. Unless it is said below, a deep level stays put while those edges move, so its depth changes by that edge's shift.", "The formation energies and levels are from single points in our DFT code with r²SCAN, at the same k-point, on the structures that VASP relaxed: the perfect cell's and the defect's at a charge of +1. The elements' energies are our DFT code's too, as the chemical potentials are. The structures, the spins, the orbitals that decide which states count and the band masses are VASP's. So are r²SCAN's own gap and band edges above.", "The level (+1/0) is shallow: no deeper state of its electron was found by a search that began in PBEsol, and a hydrogen-like model with a calculated band mass of 0.55 free-electron masses binds it by under 0.01 eV.", "At a charge of +1, it has 1 Zr at 2.62 Å, 5 Ba at 2.77 to 3.10 Å and 4 O at 3.10 to 3.14 Å, where O had 1 Zr at 2.12 Å, 5 Ba at 2.63 to 2.97 Å and 4 O at 2.98 Å.", "At a charge of −1 each of the search's usual starting structures that settled in PBEsol left the extra electrons in its conduction band, which lies too low, or just below it, in an orbital that reaches far from the defect. In the perfect supercell, the best of nine other k-points puts the lowest empty level 0.06 eV higher than the usual one does. So three distorted starting structures were relaxed again at that k-point, whose total energies can't be set against the usual one's. None gave a settled structure with those electrons localised below the usual k-point's conduction band. A DX centre isn't ruled out.", "Cl₂ and O₂ are taken as no richer than at 1000 K and 1 bar, and all else is at 0 K. With the Fermi level less than 2.56 eV above the valence-band top its energy is below zero, so it would form until it had pushed the Fermi level back.", "Only the nearest neighbours are listed, so longer bonds may be left out. HSE06 often makes so wide a gap too narrow, by a few tenths of an eV or, in the widest, by over 2 eV, so levels may lie further from one edge or both than is given, and one just inside the true gap may be missed. The edges' error also passes into the formation energies of charged states, and of those with a shallow or localised carrier."]}, "run_times": {"this_property": ["Our DFT code, r²SCAN single point, 3 runs: from 6 s (7 atoms, 72 k-points) to 41 s (63 atoms, 1 k-point, charged cell) on 4 vCPUs, summing to 67 s.", "Our DFT code, HSE06 single point with band energies (7 atoms, 75 k-points, bands at 3 k-points): 19 s on 16 vCPUs (AMD EPYC).", "Our DFT code, r²SCAN single point with band energies (7 atoms, 147 k-points, bands at 4 k-points): 6 s on 4 vCPUs (AMD EPYC).", "Our DFT code, r²SCAN DFPT Γ-point phonons, permittivity and Born charges with their ground state (7 atoms, 72 k-points, 72-point k-mesh for the density and further k-points of its own for the field's response): 48 s on 4 vCPUs (Intel Xeon Platinum 8259CL).", "pydefect, finite-size charge corrections, 8 runs: 2 to 3 s each on 4 vCPUs (AMD EPYC), summing to 17 s.", "Its runs, timed or not, include those on the perfect crystal, and any on an element, but not those behind its hull of competing phases."]}}